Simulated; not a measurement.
{"formula": "ZrCoNiSi2", "space_group": "I-4m2", "property": "altermagnetism and spin splitting", "method": {"name": "r²SCAN", "program": "dft", "known_error": "Its classing of a given order agreed with a second analysis for all 137 antiferromagnets in our tests, so it is as sure as the calculated order and structure."}, "notes": ["The remaining notes are on the crystal's structure and ground state.", "r²SCAN can give a metal moments that are too large, or that the real one lacks, and can choose the wrong order."], "structure": {"cell": {"a": 3.759, "c": 9.598}, "sites": [["Zr", "2a", 0, 0, 0], ["Co", "2c", 0, 0.5, 0.25], ["Ni", "2d", 0, 0.5, 0.75], ["Si", "4e", 0, 0, 0.3778]], "relaxed_in": "r²SCAN", "starting_structure": "a calculated one from the Alexandria database"}, "values": {"is_altermagnet": false, "largest_spin_moment_within_a_sphere_μB": 0.98}, "ground_state": {"method": "r²SCAN", "program": "dft", "energy_above_hull_meV_per_atom": 0, "magnetic_order": "antiferromagnetic"}, "notes_on_the_results": {"notes": ["In the calculated order, spins are parallel out to 5.32 Å, and opposed in half of the Co–Co pairs at 5.49 Å and in none at 7.52 Å. The real crystal's pattern can be another.", "It isn't an altermagnet, since a translation takes one spin's atoms to the other's, which makes the two spins' bands the same at every k-point. None of the orders that were searched is one."]}}